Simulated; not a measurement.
{"formula": "Nb3V8Au", "space_group": "P3m1", "property": "Mössbauer parameters", "of": {"nucleus": "197Au"}, "method": {"name": "r²SCAN", "program": "dft", "known_error": "Those of linear gold(I) were 11 to 38% too small, and those of square-planar gold(III) up to 1.9 mm/s off, most of all where the measured one is near zero. These runs use the DFT code's usual PAW data, as the ground state did."}, "notes": ["The hyperfine field rests on the calculated magnetic order, leaves out its orbital and dipolar parts, which can be as large, and isn't given as a value. It has hardly been tested at this nucleus, and may be several times off.", "Spin–orbit coupling is left out, which can move the gradients at and beside Au. In our tests it moved some heavy elements' by next to nothing, and Bi's in Bi₂Se₃ by over half.", "The gradients are those of the magnetic state, whose order, uneven filling of the orbitals or slight distortion can give a site a gradient or an asymmetry that the structure's symmetry forbids.", "The line was fitted to shifts from −1.47 to +2.45 mm/s, so one outside that range may be further off.", "The remaining notes are on the crystal's structure and ground state.", "r²SCAN can give a metal moments that are too large, or that the real one lacks, and can choose the wrong order."], "caution": "The crystal's structure or ground state is in some doubt; see the notes after the results.", "values": {"sites": {"Au": {"isomer_shift_mm_per_s": null, "quadrupole_splitting_mm_per_s": 0.29, "Vzz_1e21_V_per_m2": 2.78, "asymmetry": 0, "Vzz_axis": "along c (towards a neighbouring Nb)", "contact_hyperfine_field_T": null}}}, "structure": {"cell": {"a": 5.037, "c": 8.158}, "sites": [["Nb", "1a", 0, 0, 0], ["Nb", "1a", 0, 0, 0.3746], ["Nb", "1b", "1/3", "2/3", 0.4979], ["V", "1c", "2/3", "1/3", 0.4398], ["V", "1c", "2/3", "1/3", 0.9389], ["V", "3d", 0.5, 0.5, 0.1853], ["V", "3d", 0.8369, 0.1631, 0.6861], ["Au", "1b", "1/3", "2/3", 0.8757]], "relaxed_in": "r²SCAN", "starting_structure": "a calculated one from the Alexandria database"}, "ground_state": {"method": "r²SCAN", "program": "dft", "energy_above_hull_meV_per_atom": 73, "magnetic_order": "ferromagnetic", "kind_of_order_is_decided_in_this_method": false}, "notes_on_the_results": {"notes": ["The parameters are for atoms at rest. Velocities are for the γ ray of 77.3 keV. The splitting has the sign of eQVzz, for the ground level's tabulated quadrupole moment Q of +547 mb (Stone, IAEA, INDC(NDS)-0833, 2021).", "At Au the isomer shift comes out as +3.34 mm/s.", "At Au the calculation gives a contact hyperfine field of −12.0 T, counted as positive along the crystal's net spin moment.", "By Löwdin's projections in the DFT code, Au's d orbitals hold 9.47 electrons, and dxy + dx²−y² − (dxz + dyz)/2 − dz² is +0.01, with z along the axis of Vzz. These counts move charge from anions to cations, so they compare only between sites with like neighbours, and to about 0.03 electron. A positive imbalance makes Vzz more positive, but uneven p orbitals, which aren't counted, often outweigh it.", "The isomer shift is against a source in Pt, from the density at the nucleus by a straight line that is fitted to the measured shifts of 12 sites. It misses those by nearly a fifth of their range, so the shift isn't given as a value.", "The remaining notes are on the crystal's structure and ground state.", "The magnetic order is undecided, since the lowest states are too close to rank with confidence."]}, "run_times": {"this_property": ["r²SCAN single point with electric field gradients (12 atoms, 1,352 k-points, spin-polarised): 4.0 min on 16 vCPUs (Intel Xeon).", "r²SCAN single point with electric field gradients on a coarser k-mesh as a check (12 atoms, 600 k-points, spin-polarised): 6.7 min on 4 vCPUs (Intel Xeon).", "r²SCAN single point (12 atoms, 600 k-points, spin-polarised): 62 s on 16 vCPUs (AMD EPYC).", "Together these used 1.8 vCPU-hours."]}}